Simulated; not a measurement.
{"formula": "Ag5Au4Sn", "space_group": "P-1", "property": "Mössbauer parameters", "of": {"nucleus": "119Sn"}, "method": {"name": "r²SCAN", "program": "dft", "known_error": "In our tests its isomer shifts missed 27 measured ones by 0.12 mm/s on average, and its splittings were typically a quarter off, and too large for tin(II)."}, "notes": ["The parameters are for atoms at rest. Velocities are for the γ ray of 23.87 keV. The splitting has the sign of eQVzz, for the excited level's tabulated quadrupole moment Q of −132 mb (Stone, IAEA, INDC(NDS)-0833, 2021).", "The isomer shift is against CaSnO₃ or SnO₂, from the density at the nucleus by a straight line that is fitted to the measured shifts of 27 sites. How well it ranks similar crystals hasn't been tested.", "Spin–orbit coupling is left out, which can move the gradients at and beside Au and Sn. In our tests it moved some heavy elements' by next to nothing, and Bi's in Bi₂Se₃ by over half."], "structure": {"cell": {"a": 5.037, "b": 5.89, "c": 6.592, "alpha": 76.32, "beta": 75.1, "gamma": 74.74}, "sites": [["Ag", "1a", 0, 0, 0], ["Ag", "2i", 0.2046, 0.2958, 0.5957], ["Ag", "2i", 0.4038, 0.0965, 0.2024], ["Au", "2i", 0.1985, 0.8012, 0.599], ["Au", "2i", 0.3946, 0.606, 0.203], ["Sn", "1c", 0, 0.5, 0]], "relaxed_in": "r²SCAN", "starting_structure": "a calculated one from the Alexandria database"}, "values": {"sites": {"Sn": {"isomer_shift_mm_per_s": 2.1, "quadrupole_splitting_mm_per_s": -0.26, "Vzz_1e21_V_per_m2": 2.93, "asymmetry": 0.7, "Vzz_axis": "at 63° to its shortest bond (to Au)"}}}, "ground_state": {"method": "r²SCAN", "program": "dft", "energy_above_hull_meV_per_atom": 30, "magnetic_order": "none"}, "notes_on_the_results": {"notes": ["By Löwdin's projections, Sn's valence shell holds 1.67 s and 3.12 p electrons, of which the p orbital along the axis of Vzz holds 1.02 electrons, and the two across it 1.05 each on average. These counts move charge from anions to cations, so they compare only between sites with like neighbours, and to about 0.03 electron. In our tests an imbalance of under 0.2 electron followed the gradient poorly. In a few test crystals an s electron was worth about +3.6 mm/s of shift, and a p electron −0.4."]}, "run_times": {"this_property": ["r²SCAN single point with electric field gradients, 2 runs (10 atoms): 38 s (1,170 k-points) and 62 s (2,244 k-points) on 16 vCPUs (AMD EPYC).", "r²SCAN single point (10 atoms, 560 k-points): 38 s on 16 vCPUs (AMD EPYC).", "Together these used 37 vCPU-minutes."]}}